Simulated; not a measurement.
{"material": "Pnma IrSi(010) on P4₂/mnm Ti₂N(210)", "family": "joints between two conductors", "design": {"substrate": "Ti2N", "film": "IrSi", "fit": 1}, "method": "One abrupt interface between two stoichiometric slabs in vacuum, at 0 K, with the film strained to the substrate. Indices are on the axes of each space group's standard setting. Each crystal was relaxed beforehand in r²SCAN+rVV10 in VASP. The learned potential PET-MAD ranked its faces and endings, and with D3 chose the arrangement, and but for magnetic metals and some other magnets set the film's thinning and inner displacements and each slab's far face, which DFT holds as they are. r²SCAN+rVV10 in our DFT code (PAW, 480 eV, dipole correction) relaxed up to 6 Å on each side of the interface, and the same atoms of each slab alone, for up to three pairs of endings. The values are those of the pair with the highest work of separation less the cost of its two cuts, which is the potential's less what the bare slabs gain in DFT.", "check_against_measurements": {"summary": "The works were compared with published values for 30 pairs. The 6 pairs of solid elements, whose values rest on estimated surface energies, were 0.27 J/m² off (root mean square), but the 24 of a metal on a carbide, nitride or boride, mostly measured as liquid drops and then raised by 28% (the median by which the solid metals' calculated surface energies exceed their liquids' measured surface tensions), were 1.3 J/m² too high on average, and their differences hardly beat predicting none (1.15 against 1.26 J/m²). The work functions of 41 faces, nearly all of elements, were 0.31 eV off, and 0.11 eV too low on average. Works between other compounds, and the distance, are unchecked. About a fifth of the library was added after this comparison: most of its magnets, ordered alloys and semimetals, every crystal of over 24 atoms, and those with Pr, Nd or a noble gas.", "properties": {"work of separation": {"bar": "missed, with an error in a change of 1.18 J/m², against a bar of 0.45 and 1.44 for predicting no change", "least_change_taken_as_resolved": "1.45 J/m²"}, "contact potential": {"bar": "missed, with an error in a change of 0.41 eV, against a bar of 0.30 and 0.82 for predicting no change", "least_change_taken_as_resolved": "0.45 eV"}}}, "warnings": ["Nothing tests how far the two crystals would react in time, or whether this interface could be grown. Other faces, endings or oxygen contents can give very different values."], "substrate": {"formula": "Ti2N", "space_group": "P4_2/mnm", "lattice_lengths_A": [4.933, 4.933, 3.024], "face": "(210)", "cells_in_the_ending": 1, "outer_planes_before_relaxing": "Ti₂, TiN at 0.6 Å, Ti at 0.9 Å, N at 1.6 Å", "on_the_relaxed_bare_face": "each element's outermost atom lies at a depth of 0.0 Å for Ti and 0.1 Å for N", "bare_work_function_eV": 4.06}, "film": {"formula": "IrSi", "space_group": "Pnma", "lattice_lengths_A": [5.529, 3.248, 6.244], "face": "(010)", "cells_in_the_ending": 1, "outer_planes_before_relaxing": "Ir₂Si₂, Ir₂Si₂ at 1.6 Å", "on_the_relaxed_bare_face": "each element's outermost atom lies at a depth of 0.0 Å for Ir and 0.0 Å for Si", "note": "The lattice lengths are the unstrained crystal's, and the bare levels the strained film's.", "bare_work_function_eV": 4.99}, "fit": "2 cells of IrSi(010) on 2 of Ti₂N(210), with [001] along [001], in 66.7 Å² and 136 atoms; the film is strained by −0.2% and −3.1% in the plane and +3.9% along its normal", "values": {"work_of_separation_J_per_m2": 4.11, "shortest_distance_across_A": 1.93, "contact_potential_eV": 0.93}, "standard_errors": {}, "definitions": {"work_of_separation_J_per_m2": "The energy to part the interface into two relaxed slabs, with the film still strained.", "shortest_distance_across_A": "The shortest distance between an atom of the substrate and one of the film.", "contact_potential_eV": "The film's work function less the substrate's, on the bare faces that join."}, "search": ["the learned potential PET-MAD, with D3's dispersion, relaxed 32 placings of 2 pairs of endings, and has a work of separation of 4.37 J/m² for this one", "Ti₂N ends, before relaxing and in one cell of its face, in Ti₂, TiN at 0.6 Å, Ti at 0.9 Å, N at 1.6 Å", "IrSi ends, before relaxing and in one cell of its face, in Ir₂Si₂, Ir₂Si₂ at 1.6 Å"], "other_endings": ["in the same DFT with Ti₂N ending in N, Ti₂ at 0.8 Å, TiN at 1.2 Å, Ti at 1.6 Å, which ranks 0.74 J/m² behind: contact potential +1.10 eV and work of separation 3.35 J/m², with a bare work function of 3.89 eV for Ti₂N and Si–N nearest across (its joined cell's furthest atom, of N, moved 0.78 Å)"], "bonding": "shortest distance across 1.93 Å (Si–N, the film's atom first); contacts within 1.17 times their covalent radii and 0.7 Å of both atoms' shortest: Si–N 1.5 per nm² at 1.93 Å, Ir–N 1.5 per nm² at 2.12 Å, Ir–Ti 13.5 per nm² at 2.39–3.06 Å, Si–Ti 13.5 per nm² at 2.47–2.96 Å", "structure": {"cell_A": [[6.047, 0.0, 0.0], [0.0, 11.031, 0.0], [0.0, 0.0, 40.32]], "symbols": "N Ti Ti N Ti Ti N Ti Ti N Ti Ti N Ti Ti N Ti Ti N Ti Ti N Ti Ti N Ti Ti N Ti Ti N Ti Ti N Ti Ti N Ti Ti N Ti Ti N Ti Ti N Ti Ti N Ti Ti N Ti Ti N Ti Ti N Ti Ti N Ti Ti N Ti Ti N Ti Ti N Ti Ti Ir Ir Si Si Ir Ir Si Si Ir Ir Si Si Ir Ir Si Si Ir Ir Si Si Ir Ir Si Si Ir Ir Si Si Ir Ir Si Si Ir Ir Si Si Ir Ir Si Si Ir Ir Si Si Ir Ir Si Si Ir Ir Si Si Ir Ir Si Si Ir Ir Si Si Ir Ir Si Si", "substrate_atoms": 72, "positions_from_the_learned_potential_A": [[1.51, 3.31, 7.41], [1.51, 1.46, 7.9], [0.0, 7.25, 7.94], [6.05, 0.14, 8.0], [6.05, 4.21, 8.13], [1.51, 9.79, 8.49], [1.51, 7.79, 9.13], [1.51, 5.87, 9.99], [0.0, 0.58, 10.11], [6.05, 4.44, 10.23], [6.05, 8.3, 10.48], [1.51, 3.05, 10.62], [1.51, 1.11, 11.41], [1.51, 10.18, 12.09], [6.05, 5.01, 12.24], [0.0, 8.82, 12.47], [0.0, 1.55, 12.71], [1.51, 7.48, 12.92], [1.51, 5.52, 13.57], [1.51, 3.55, 14.23], [0.01, 9.38, 14.47], [6.05, 2.18, 14.66], [0.0, 6.02, 14.89], [1.51, 0.79, 15.04], [1.52, 9.86, 15.79], [1.54, 7.94, 16.68], [6.04, 2.66, 16.67], [0.01, 6.53, 16.89], [6.04, 10.46, 17.01], [1.52, 5.12, 17.18], [1.5, 3.16, 17.96], [1.52, 1.19, 18.78], [0.02, 6.87, 18.94], [0.04, 10.79, 19.01], [0.01, 3.87, 19.22], [1.44, 9.43, 19.52], [4.54, 3.31, 7.41], [4.54, 1.46, 7.9], [3.03, 7.25, 7.94], [3.02, 0.14, 8.0], [3.02, 4.21, 8.13], [4.54, 9.79, 8.49], [4.54, 7.79, 9.13], [4.54, 5.87, 9.99], [3.02, 0.58, 10.11], [3.02, 4.44, 10.23], [3.02, 8.3, 10.48], [4.53, 3.05, 10.62], [4.54, 1.11, 11.41], [4.54, 10.18, 12.09], [3.02, 5.01, 12.24], [3.02, 8.82, 12.47], [3.02, 1.55, 12.71], [4.54, 7.48, 12.92], [4.54, 5.52, 13.57], [4.54, 3.55, 14.23], [3.02, 9.38, 14.48], [3.02, 2.18, 14.67], [3.02, 6.02, 14.91], [4.53, 0.8, 15.02], [4.52, 9.88, 15.77], [4.52, 7.92, 16.6], [3.03, 2.64, 16.67], [3.03, 6.52, 16.96], [3.02, 10.45, 17.08], [4.54, 5.12, 17.15], [4.54, 3.19, 18.0], [4.51, 1.24, 18.8], [3.06, 6.68, 19.08], [3.01, 10.77, 19.27], [3.0, 3.61, 19.26], [4.57, 9.41, 19.05], [2.6, 3.31, 32.91], [2.05, 0.55, 32.91], [0.51, 4.24, 32.87], [4.14, 1.48, 32.87], [5.08, 3.22, 31.39], [5.61, 5.98, 31.39], [1.3, 2.2, 31.32], [3.35, 4.96, 31.32], [2.59, 3.14, 29.53], [2.05, 0.38, 29.52], [0.35, 4.16, 29.58], [4.29, 1.4, 29.58], [5.08, 3.16, 27.86], [5.61, 5.94, 27.86], [1.26, 2.17, 27.87], [3.41, 4.93, 27.87], [2.6, 3.14, 26.16], [2.06, 0.38, 26.16], [0.37, 4.15, 26.16], [4.28, 1.38, 26.16], [5.06, 3.13, 24.44], [5.62, 5.92, 24.48], [1.25, 2.15, 24.5], [3.44, 4.9, 24.55], [2.58, 3.19, 22.78], [2.07, 0.45, 22.72], [0.41, 4.15, 22.85], [4.28, 1.34, 22.82], [4.97, 3.05, 21.31], [5.59, 5.76, 21.26], [1.2, 2.27, 21.11], [3.37, 5.01, 21.27], [2.6, 8.83, 32.91], [2.05, 6.07, 32.91], [0.51, 9.75, 32.87], [4.14, 6.99, 32.87], [5.08, 8.74, 31.39], [5.61, 0.47, 31.39], [1.3, 7.71, 31.32], [3.35, 10.47, 31.32], [2.59, 8.66, 29.53], [2.05, 5.9, 29.52], [0.35, 9.67, 29.58], [4.29, 6.92, 29.58], [5.08, 8.68, 27.86], [5.61, 0.42, 27.86], [1.26, 7.68, 27.87], [3.41, 10.44, 27.87], [2.6, 8.67, 26.17], [2.05, 5.91, 26.16], [0.36, 9.66, 26.15], [4.27, 6.93, 26.17], [5.06, 8.69, 24.38], [5.65, 0.39, 24.46], [1.27, 7.76, 24.45], [3.39, 10.44, 24.46], [2.62, 8.74, 22.54], [2.01, 5.96, 22.94], [0.43, 9.69, 22.77], [4.21, 6.92, 22.87], [5.14, 8.47, 21.2], [5.74, 0.29, 21.06], [1.28, 7.42, 21.13], [3.48, 10.58, 21.11]], "relaxed_positions_A": [[1.51, 3.31, 7.41], [1.51, 1.46, 7.9], [0.0, 7.25, 7.94], [6.05, 0.14, 8.0], [6.05, 4.21, 8.13], [1.51, 9.79, 8.49], [1.51, 7.79, 9.13], [1.51, 5.87, 9.99], [0.0, 0.58, 10.11], [6.05, 4.44, 10.23], [6.05, 8.3, 10.48], [1.51, 3.05, 10.62], [1.51, 1.11, 11.41], [1.51, 10.18, 12.09], [6.05, 5.01, 12.24], [0.0, 8.82, 12.47], [0.0, 1.55, 12.71], [1.51, 7.48, 12.92], [1.51, 5.52, 13.57], [1.51, 3.55, 14.23], [0.0, 9.4, 14.47], [6.05, 2.19, 14.67], [0.0, 6.01, 14.9], [1.51, 0.81, 15.05], [1.51, 9.88, 15.8], [1.54, 7.94, 16.65], [6.04, 2.68, 16.68], [0.0, 6.57, 16.88], [6.04, 10.48, 17.05], [1.52, 5.17, 17.19], [1.51, 3.22, 17.95], [1.51, 1.24, 18.77], [0.0, 6.94, 18.94], [0.02, 10.86, 19.06], [0.02, 3.93, 19.23], [1.43, 9.52, 19.55], [4.54, 3.31, 7.41], [4.54, 1.46, 7.9], [3.03, 7.25, 7.94], [3.02, 0.14, 8.0], [3.02, 4.21, 8.13], [4.54, 9.79, 8.49], [4.54, 7.79, 9.13], [4.54, 5.87, 9.99], [3.02, 0.58, 10.11], [3.02, 4.44, 10.23], [3.02, 8.3, 10.48], [4.53, 3.05, 10.62], [4.54, 1.11, 11.41], [4.54, 10.18, 12.09], [3.02, 5.01, 12.24], [3.02, 8.82, 12.47], [3.02, 1.55, 12.71], [4.54, 7.48, 12.92], [4.54, 5.52, 13.57], [4.54, 3.55, 14.23], [3.02, 9.4, 14.48], [3.02, 2.19, 14.67], [3.02, 6.02, 14.91], [4.53, 0.81, 15.04], [4.53, 9.9, 15.78], [4.51, 7.92, 16.59], [3.03, 2.67, 16.68], [3.03, 6.56, 16.96], [3.01, 10.47, 17.09], [4.54, 5.17, 17.17], [4.55, 3.24, 17.99], [4.5, 1.3, 18.87], [3.06, 6.7, 19.08], [3.01, 10.82, 19.3], [3.01, 3.68, 19.23], [4.56, 9.44, 19.09], [2.61, 3.33, 32.88], [2.05, 0.57, 32.88], [0.51, 4.25, 32.84], [4.15, 1.49, 32.84], [5.09, 3.24, 31.36], [5.62, 6.0, 31.36], [1.31, 2.22, 31.29], [3.35, 4.97, 31.29], [2.6, 3.16, 29.5], [2.06, 0.4, 29.5], [0.36, 4.17, 29.55], [4.3, 1.42, 29.56], [5.08, 3.18, 27.84], [5.62, 5.95, 27.84], [1.26, 2.19, 27.84], [3.41, 4.95, 27.84], [2.63, 3.16, 26.12], [2.04, 0.41, 26.15], [0.4, 4.15, 26.15], [4.28, 1.37, 26.13], [5.06, 3.12, 24.43], [5.64, 5.92, 24.48], [1.23, 2.15, 24.5], [3.47, 4.92, 24.54], [2.6, 3.22, 22.83], [2.06, 0.46, 22.74], [0.43, 4.17, 22.85], [4.24, 1.38, 22.8], [5.0, 3.06, 21.31], [5.62, 5.78, 21.24], [1.25, 2.27, 21.14], [3.39, 4.99, 21.29], [2.61, 8.84, 32.88], [2.05, 6.09, 32.88], [0.51, 9.77, 32.84], [4.15, 7.01, 32.84], [5.09, 8.76, 31.36], [5.62, 0.48, 31.36], [1.31, 7.73, 31.29], [3.35, 10.49, 31.29], [2.6, 8.68, 29.5], [2.06, 5.92, 29.5], [0.36, 9.69, 29.55], [4.3, 6.93, 29.56], [5.08, 8.7, 27.84], [5.62, 0.44, 27.84], [1.26, 7.7, 27.84], [3.41, 10.46, 27.84], [2.62, 8.7, 26.17], [2.04, 5.94, 26.12], [0.37, 9.68, 26.14], [4.26, 6.93, 26.16], [5.05, 8.67, 24.38], [5.66, 0.37, 24.39], [1.27, 7.77, 24.47], [3.4, 10.45, 24.46], [2.63, 8.76, 22.57], [2.02, 6.0, 22.94], [0.44, 9.69, 22.77], [4.21, 6.92, 22.86], [5.12, 8.49, 21.22], [5.74, 0.33, 21.1], [1.28, 7.46, 21.14], [3.49, 10.58, 21.15]], "largest_force_eV_per_A": 0.023}, "run_times": ["structure search with the learned potential PET-MAD and D3 (136 atoms): 268 s on 16 vCPUs (AMD EPYC).", "r²SCAN+rVV10 relaxation of a slab in our DFT code, 5 runs (64 to 136 atoms): 255 to 1,562 s each on 16 vCPUs (Intel Xeon).", "r²SCAN+rVV10 single point of a slab in our DFT code (136 atoms): 170 s on 60 vCPUs (Intel Xeon).", "r²SCAN+rVV10 single point of a slab in our DFT code, 4 runs (64 to 136 atoms): 74 to 579 s each on 16 vCPUs (AMD EPYC, Intel Xeon)."]}